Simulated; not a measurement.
{"formula": "Ca6AgIn2", "space_group": "P-3m1", "property": "Bader charges", "method": {"name": "r²SCAN, with Bader's analysis of the density", "program": "our DFT code", "known_error": "In our tests on over 100 crystals, our DFT code's and VASP's mean charges of an element differed by 0.01 e in the median, and by about 0.3 e at most, in perchlorates, where our DFT code's match a calculation with all the electrons."}, "notes": ["Sites are numbered by element in the order of the structure's list, and are given only where an element's atoms differ by 0.05 e or more.", "A Bader charge is not an oxidation state: in a salt it's usually smaller, and in an alloy it also counts how the atoms share the space.", "Our own script averages the atoms' charges, and gives any maximum of the density on a bond between two like atoms of a non-metal or metalloid to those atoms."], "caution": "Some of these results are doubtful; see the notes after them.", "values": {"mean_charges_e": null}, "structure": {"cell": {"a": 5.556, "c": 10.436}, "sites": [["Ca", "2c", 0, 0, 0.2805], ["Ca", "2d", "1/3", "2/3", 0.08], ["Ca", "2d", "1/3", "2/3", 0.4304], ["Ag", "1a", 0, 0, 0], ["In", "2d", "1/3", "2/3", 0.7447]], "relaxed_in": "r²SCAN", "starting_structure": "a calculated one from the Alexandria database"}, "ground_state": {"method": "r²SCAN", "program": "our DFT code", "energy_above_hull_meV_per_atom": 40, "magnetic_order": "ferromagnetic", "kind_of_order_is_decided_in_this_method": false}, "notes_on_the_results": {"notes": ["A run for this analysis departs from the ground state's: a moment differs by 0.92 μB. So one of the two isn't converged, or they are in different states. For that reason its figures, which follow, don't count as the crystal's values.", "Bader charges, in e, as each element's mean: Ca +1.22, Ag −1.50 and In −2.92.", "Where an element's atoms differ, their charges by site are: Ca1 +1.23, Ca2 +1.30 and Ca3 +1.13.", "The atoms' regions have mean volumes, in Å³, of: Ca 18.1, Ag 39.8 and In 65.3.", "The remaining notes are on the crystal's structure and ground state.", "Another structure of this formula, one from Alexandria in space group P4_2/mnm, lies 24 meV per atom below the crystal.", "The magnetic order is undecided, since a rougher run with opposed spins, which are slight within the atomic spheres, ended near or below parallel spins and wasn't followed up. DFT often gives a metal weak moments that the real one lacks, so this one's may not be real."]}, "run_times": {"this_property": ["Our DFT code, r²SCAN single point with Bader charges, 2 runs (9 atoms, 375 k-points, spin-polarised): 29 to 32 s each on 16 vCPUs."]}}